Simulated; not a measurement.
{"property": "XPS core-level shifts at a defect", "host": "zinc-blende ZnS", "formula": "ZnS", "space_group": "F-43m", "defect": "Pb on a site of Zn", "symbol": "Pb_Zn(0)", "charge": 0, "series": ["Core-level shifts of the host's atoms around a guest on a site of Zn in zinc-blende ZnS"], "method": "Every value is calculated by DFT, and not measured, in the plane-wave PAW program VASP 6.6.1. The cell has 216 sites, on a lattice from r²SCAN in our DFT code, with one mean-value k-point, a cutoff of 320 eV, a finer grid for the density than usual and the PAW files Pb_d, S_GW and Zn. The start is the lowest state of this charge in an earlier search of many sites, shapes and spins, in r²SCAN and HSE06. Its relaxation is in the meta-GGA r²SCAN, as a closed shell. That state's bonds, charges and core levels are used to choose at most three atoms, within 5.5 Å of the defect. On that structure, r²SCAN, the screened hybrid HSE06 and the GGA PBEsol give each one's binding energy as the difference of two total energies (ΔSCF), without and with a whole core hole. Its electron leaves the cell, the valence electrons relax, and the atoms and the other core electrons are held. The hole has no spin, and there is no spin–orbit coupling. Such an energy holds a constant of the PAW file, so only its shift is given, from a reference in the same supercell. Our own code aligns each cell with the perfect one by its far atoms' core levels, and takes out the potential of a charged defect's images, as Kumagai and Oba's point charges (Phys. Rev. B 89, 195205) in the crystal's calculated static permittivity. Bader charges are from critic2, with the smooth valence density summed in the whole density's basins, so they can differ from all-electron ones. The warm-ups start from neutral atoms' density, which in a charged cell draws a harmless warning from VASP's mixer (BRMIX).", "definitions": "A positive shift is to a higher binding energy. It's that between two peaks of one sample, with one Fermi level, in the limit of few defects. A defect that moves the Fermi level also moves all the peaks together, which isn't counted. A charged defect's own potential is counted, with no screening by free carriers or by a nearby defect of the other sign. The initial-state part is from the Kohn–Sham core level in the ground state, and the screening part is the rest, which is negative where the electrons screen the hole better than at the reference. The final state is the one that an SCF with a closed shell reached, and there are no satellites, widths or intensities. Few atoms lie beside a dilute defect, so a shift doesn't show that its peak could be seen. A small v is a vacancy.", "lab_check": "This method missed its lab check, whose mark was a mean miss of 25%. On 36 shifts of a host's atom with one or two known bonds changed, r²SCAN's mean miss was 0.63 eV, or 56% of the measured shifts' mean size (59% in HSE06 and 52% in PBEsol). Of the 34 that were measured at 0.3 eV or more, it gave 33 the right sign and 1 almost no shift, but it gave the smaller shift of Si–H in silicon the wrong sign. All are lines of O, C, Si, Ge or As, so no metal's line was checked, and none was measured at a lone defect in a bulk crystal. They are of the same bond at a surface, at an interface or in a film, where its strain, screening and charge differ. Our shift was too large in 13 of the 14 where our defect was charged (mostly O–H), and too small in 15 of the 22 where it was neutral. On 6 shifts between two forms of a guest, mostly in heavily doped or implanted samples, r²SCAN's mean miss was 2.55 eV (89%), with every sign right. Most of that miss is from two shifts in SiO₂ between forms of opposite charge, which it made about 2.5 times too large.", "known_error": "In our tests in r²SCAN, a cell about twice as large moved 35 shifts at 16 charged defects by a mean 0.02 eV (1.5% of their mean size) and at most 0.08, and 12 shifts at 6 neutral ones by a mean 0.04 eV (6%) and at most 0.15, at a deep defect in silicon. A cutoff of 600 eV with harder PAW files for the light elements moved 20 shifts by a mean 0.01 eV (0.7%). Like atoms' core levels in the perfect cells differ by up to 0.04 eV, and mostly by under 0.01, so a shift of under 0.1 eV means little. Searching 47 defects again, with three times the random moves, found a state that was over 0.1 eV lower at 5 of their 154 stable charges (3%), all in oxides.", "notes": ["Pb's own line isn't given, as this defect is the reference for Pb's other forms in this crystal.", "In our tests on a few gas molecules, the frozen core of this PAW file for S made S 2p shifts about 6% larger than all-electron ΔSCF's in PySCF."], "lines": [{"line": "S 2p", "atom": "S5", "which": "the S whose bonds the defect changes most, or one of several such, which is on or near a site of its own, 2.7 Å from the nearest part of the defect", "neighbours_in_r²SCAN": "3 Zn at 2.31 Å and 1 Pb at 2.74 Å", "Bader_charge_in_r²SCAN_e": -0.96, "against": "the line of S in the perfect crystal", "shift_eV": {"r²SCAN": -0.52, "HSE06": -0.51, "PBEsol": -0.49}, "agreement_between_methods": "The three methods agree on the sign. They span 0.03 eV, or 6% of their mean size.", "parts_in_r²SCAN_eV": {"initial_state": -0.36, "screening": -0.16}, "alignment_and_images_included_in_r²SCAN_eV": 0.06, "reference_sites_in_r²SCAN": [{"neighbours": "4 Zn at 2.33 Å", "Bader_charge_e": -0.94}]}, {"line": "Zn 2p", "atom": "Zn21", "which": "of the Zn at and around the defect, the one with the largest initial-state shift, which is on or near a site of its own, 5.4 Å from the nearest part of the defect", "neighbours_in_r²SCAN": "4 S at 2.33 to 2.34 Å", "Bader_charge_in_r²SCAN_e": 0.94, "against": "the line of Zn in the perfect crystal", "shift_eV": {"r²SCAN": 0.03, "HSE06": 0.03, "PBEsol": 0.02}, "agreement_between_methods": "The three methods agree that it's within 0.1 eV of zero. They span 0.01 eV.", "parts_in_r²SCAN_eV": {"initial_state": 0.02, "screening": 0.01}, "alignment_and_images_included_in_r²SCAN_eV": 0.06, "reference_sites_in_r²SCAN": [{"neighbours": "4 S at 2.33 Å", "Bader_charge_e": 0.94}]}], "structure_in_r²SCAN": {"shape": "One Pb lies on a 4-fold site of Zn, with 4 S at 2.74 Å.", "largest_force_eV_per_Å": 0.02, "triplet_above_the_closed_shell_at_this_structure_and_k_point_eV": 2.54, "nearest_and_most_shifted_atoms": {"columns": "atom, x, y and z (Å from the defect's middle), Bader charge (e), and initial-state shift (eV; S 2p and Zn 2p) from its own site in the perfect crystal, or for one of the defect's own atoms from its reference", "rows": ["Pb1 0.000 0.000 0.000 +1.01 –", "S2 -1.582 -1.582 1.582 -0.96 -0.34", "S3 -1.595 1.576 -1.576 -0.96 -0.35", "S4 1.576 -1.595 -1.577 -0.96 -0.36", "S5 1.576 1.577 1.595 -0.96 -0.36", "Zn6 2.764 2.764 0.009 +0.94 +0.02", "Zn7 2.764 -0.009 -2.764 +0.94 +0.02", "Zn8 -0.010 2.764 -2.764 +0.94 +0.02", "Zn9 2.766 -2.782 0.008 +0.94 +0.01", "Zn10 2.766 -0.008 2.782 +0.94 +0.01", "Zn11 -0.009 2.766 2.782 +0.94 +0.01", "Zn12 -2.782 2.766 0.008 +0.94 +0.01", "Zn13 -0.009 -2.782 -2.767 +0.94 +0.01", "Zn14 -2.782 -0.008 -2.766 +0.94 +0.01", "Zn15 -0.006 -2.777 2.777 +0.94 +0.02", "Zn16 -2.777 -0.006 2.776 +0.94 +0.02", "S17 4.035 1.344 -1.344 -0.94 +0.05", "S18 1.343 4.036 -1.344 -0.94 +0.05", "S19 1.343 1.344 -4.036 -0.94 +0.05", "S20 4.036 -1.359 1.359 -0.94 +0.05", "Zn21 5.382 -0.008 0.008 +0.94 +0.02"]}, "primitive_cell_Å": ["2.6951 -2.6951 0.0000", "-2.6951 0.0000 -2.6951", "2.6951 2.6951 0.0000"], "supercell_matrix": [[-3, 0, 3], [-3, 0, -3], [-3, -6, -3]], "nearest_image_Å": 16.2}, "run_times": ["r²SCAN relaxation in VASP, with core levels and a triplet's single point (216 atoms): 1,865 s on 16 vCPUs (AMD EPYC).", "r²SCAN relaxation of the perfect cell in VASP, with core levels (216 atoms): 794 s on 16 vCPUs (Intel Xeon).", "r²SCAN single point in VASP, and its Bader charges in critic2, 2 runs (216 atoms): 1,090 to 1,267 s each on 16 vCPUs (Intel Xeon).", "r²SCAN single points without a core hole and with each, in VASP, from a semilocal warm-up, 3 runs (216 atoms): 1,336 to 1,930 s each on 16 vCPUs (AMD EPYC, Intel Xeon).", "HSE06 single point without a core hole, in VASP, from a semilocal warm-up, 2 runs (216 atoms): 3,442 to 4,526 s each on 16 vCPUs (AMD EPYC, Intel Xeon).", "HSE06 single point with a core hole, in VASP, from a semilocal warm-up, 4 runs (216 atoms): 3,310 to 6,310 s each on 16 vCPUs (AMD EPYC, Intel Xeon).", "PBEsol single points without a core hole and with each, in VASP, from a semilocal warm-up, 3 runs (216 atoms): 1,098 to 1,288 s each on 16 vCPUs (AMD EPYC, Intel Xeon).", "PBEsol single point without a core hole, in VASP, from a semilocal warm-up (216 atoms): 475 s on 16 vCPUs (AMD EPYC)."]}